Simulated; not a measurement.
{"formula": "KAu2PuBr8", "space_group": "P-1", "property": "relaxed structure and formation energy", "method": {"name": "r²SCAN+rVV10", "program": "dft", "known_error": "On compounds of Pa to Cm in our tests, with or without rVV10, it missed over 50 measured formation enthalpies by 0.07 to 0.08 eV per atom and 147 volumes by 2.2% on average."}, "notes": ["A learned potential took the relaxation's first steps, and DFT finished it. No distortion of lower symmetry was looked for, except any that an order of spins or orbitals brings, so the crystal may be unstable against one.", "The values with spin–orbit coupling rest on a further run, with no atom moved and the spins started along c. All the others leave it out. With Pa to Cm we haven't tested the coupling's effect on the formation energy against measurement, and it can differ much between functionals and between programs.", "The hull is built from a list of measured and predicted phases of these elements, in the same method. Most of those were relaxed by a learned potential and then loosely by DFT, which in a few left the potential's cell as it was.", "In our tests the cohesive energies of 22 transition metals missed by 0.4 eV per atom on average, and a compound carries its elements' errors in proportion.", "In our tests the cohesive energies of Th to Cm missed by up to 1 eV per atom.", "The density takes Pu's mass number as 244.", "A label such as Br1 counts that element's sites, in the structure's order.", "The formation energy is relative to bcc K, fcc Au, distorted δ-Pu (not its usual form, antiferromagnetic in r²SCAN+rVV10, unlike the real metal) and solid Br₂.", "Our list of phases has no other structure of this formula, so none was compared.", "A partly filled 5f shell has several states in r²SCAN, and a calculation can end in one that is up to 0.1 eV per atom above the lowest, with another gap and another ranking of the magnetic orders.", "The moments on plutonium are the spins alone, without the orbital moment, which opposes the spin and is usually as large or larger. The real moments on plutonium, and their order, may be quite different, or they may vanish. With five 5f electrons plutonium's real moment is about 1 μB at most, and with six it is zero, so a larger spin here doesn't mean a larger real moment.", "Plutonium has no stable isotope, so this crystal is radioactive.", "Its gap is called direct or indirect in the zone of the magnetic cell, which is twice as large as the crystal's primitive cell and folds its bands. r²SCAN puts the filled 5f levels of plutonium too high and the empty ones too low, so the real gap may be much wider than r²SCAN's, as it was by 1.5 to 2 eV in our tests of three dioxides.", "r²SCAN+rVV10 can choose the wrong magnetic order, or give one to a crystal that really has none."], "structure": {"cell": {"a": 7.244, "b": 6.958, "c": 8.925, "alpha": 93.82, "beta": 103.94, "gamma": 114.65}, "sites": [["K", "1a", 0, 0, 0], ["Au", "2i", 0.4738, 0.4536, 0.7919], ["Pu", "1b", 0, 0, 0.5], ["Br", "2i", 0.2405, 0.4542, 0.5415], ["Br", "2i", 0.235, 0.5136, 0.9883], ["Br", "2i", 0.2498, 0.949, 0.7642], ["Br", "2i", 0.2541, 0.9596, 0.3335]], "relaxed_in": "r²SCAN+rVV10", "before_relaxation": {"source": "a calculated one from the Alexandria database", "space_group": "P-1", "cell": {"a": 7.528, "b": 7.542, "c": 9.32, "alpha": 91.85, "beta": 104.95, "gamma": 115.79}, "sites": [["K", "1a", 0, 0, 0], ["Au", "2i", 0.4703, 0.4418, 0.795], ["Pu", "1b", 0, 0, 0.5], ["Br", "2i", 0.2259, 0.4245, 0.5535], ["Br", "2i", 0.2321, 0.5012, 0.9915], ["Br", "2i", 0.2407, 0.9514, 0.7553], ["Br", "2i", 0.2516, 0.9802, 0.3456]]}}, "values": {"formation_energy_eV_per_atom": -0.977, "energy_above_hull_meV_per_atom": 105, "cohesive_energy_eV_per_atom": 2.99, "band_gap_eV": 0.16, "gap_is_direct": false, "least_direct_gap_eV": 0.22, "density_g_per_cm3": 5.61, "volume_Å3_per_atom": 32.47, "magnetic_order": "antiferromagnetic", "kind_of_order_is_decided_in_this_method": true, "net_moment_μB_per_formula_unit": 0.0, "formation_energy_with_spin_orbit_eV_per_atom": -0.978, "band_gap_with_spin_orbit_eV": 0.14, "dimensions_of_bonding": 2, "is_polar": false, "nearest_neighbours_Å": {"Au–Br": 2.43, "Pu–Br": 2.71, "K–Br": 3.18}, "neighbours": {"K": "6 Br (2 at 3.18, 2 at 3.20 and 2 at 3.28 Å) [KBr₆ octahedron, angles 75 to 105°]", "Au": "4 Br (2 at 2.43 to 2.46 and 2 at 2.86 to 3.16 Å, the nearest two 167° apart) [AuBr₄, with angles of 91 to 167°]", "Pu": "6 Br (2 at 2.71, 2 at 2.75 and 2 at 2.85 Å) [PuBr₆ octahedron, angles 84 to 96°]", "Br1": "1 Au at 2.46 Å and 1 Pu at 2.85 Å", "Br2": "2 Au at 2.43 and 2.86 Å (86° apart) and 1 K at 3.28 Å", "Br3": "1 Pu at 2.75 Å, 1 Au at 3.16 Å and 1 K at 3.18 Å", "Br4": "1 Pu at 2.71 Å and 1 K at 3.20 Å"}, "shortest_distances_of_other_pairs_Å": {"Au–Au": 3.63, "Au–Pu": 3.75, "K–Au": 4.0}, "lowest_mixture_of_other_formulas": [{"formula": "KAuBr4", "space_group": "P2_1/c", "share_of_atoms": 0.5, "formation_energy_eV_per_atom": -0.835, "structure_is_from": "the Materials Project"}, {"formula": "PuBr3", "space_group": "C2/m", "share_of_atoms": 0.333, "formation_energy_eV_per_atom": -1.936, "structure_is_from": "the Materials Project"}, {"formula": "AuBr3", "space_group": "P2_1/c", "share_of_atoms": 0.111, "formation_energy_eV_per_atom": -0.172, "structure_is_from": "the Materials Project"}, {"formula": "Au", "share_of_atoms": 0.056}], "energy_above_that_mixture_meV_per_atom": 105}, "notes_on_the_results": {"notes": ["Through its 4 Br, Au shares edges with 1 Au and 1 Pu. Through its 6 Br, Pu shares edges with 2 Au. That count leaves out K.", "The strongest bonds, judged by their lengths, form layers, and the shortest contact between those is Br–Br at 3.39 Å.", "Spin–orbit coupling changes the gap by at most a third, and on average narrows the direct gaps by under a third of the least one, so the bands are taken not to be inverted by it."]}, "run_times": {"relaxation_and_ground_state": ["The learned potential PET-OMat, first guess at the structure, which DFT may not use (12 atoms): 9 s on 4 vCPUs (AMD EPYC).", "r²SCAN+rVV10 single point, 21 runs (spin-polarised): from 35 s (12 atoms, 90 k-points, light settings) to 5.4 min (24 atoms, 45 k-points, light settings) on 16 vCPUs, summing to 27 min.", "r²SCAN+rVV10 relaxation, 5 runs (spin-polarised): from 5.7 min (12 atoms, 245 k-points, 2 steps) to 71 min (24 atoms, 140 k-points, 9 steps) on 16 vCPUs (Intel Xeon), summing to 2.0 h.", "r²SCAN+rVV10 single point with band energies, 5 runs (24 atoms, spin-polarised): from 47 s (18 k-points, bands at 12 k-points) to 13 min (140 k-points, bands at 15 k-points) on 16 vCPUs, summing to 30 min.", "r²SCAN+rVV10+SOC single point with band energies, 2 runs (24 atoms, 18 k-points): 17 min (bands at 12 k-points) and 3.1 h (with a search for the band edges over many further k-points) on 16 vCPUs (Intel Xeon).", "Together these used 102 vCPU-hours."]}}